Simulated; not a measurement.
{"material": "monolayer MoSe₂ on PdTe₂", "family": "contacts to monolayer semiconductors", "design": {"channel": "MoSe2", "contact": "PdTe2", "face": null}, "system": "monolayer MoSe₂ on PdTe₂", "channel": "MoSe₂", "contact": "PdTe₂", "contact_structure": "1T", "contact_face": "(0001)", "method": "One unstrained sheet on a slab of the contact, relaxed in r²SCAN+rVV10 by our DFT code, with 0.1 eV of Gaussian smearing, from a structure that the learned potential PET-MAD had chosen and relaxed. The free sheet's HSE06 band edges, with spin–orbit shifts from r²SCAN in VASP, are placed by the electrostatic potential at the sheet's innermost atoms. The values are the cells' weighted mean.", "check_against_measurements": {"summary": "Against published spectra of 18 monolayers on clean conductors (such as those of Bruix et al.), hole barriers were 0.20 eV off (root mean square, and 0.64 at worst), and the change from one channel to another 0.13 eV off, while three monolayer transistors' electron barriers (Xing et al. and Liu et al.) were 0.16 to 0.63 eV under the calculated ones. The change from one contact to another is much less sure: in those spectra it was 0.23 eV off, no better than predicting no change (0.20), and in devices, mostly of thicker flakes that were calculated as one sheet, it was 0.34 eV off against 0.42, a gain that rests on one laboratory's series, with only 5 of 14 large calculated changes measured at half their size or more. One more measured contact gave no result, as its relaxation didn't settle. A later comparison, with one spectrum each of MoSSe, WSSe, PtTe₂, phosphorene, arsenene and PbI₂ (such as that of Sakano et al.), was worse: their hole barriers were 0.38 eV off (0.73 for phosphorene), and a change of channel 0.41 eV, against 0.73 for predicting none. Beyond those, only the dichalcogenides of Mo and W, PtSe₂, InSe and GaSe were compared. The other properties, the metallic compounds and most of the other contacts weren't.", "properties": {"electron barrier": {"bar": "missed, with an error of 0.23 eV in a change of contact in spectra, against 0.20 for predicting no change, though it met the bar in devices and, over all the spectra, for a change of channel", "least_change_taken_as_resolved": "0.45 eV"}, "hole barrier": {"bar": "missed, with an error of 0.23 eV in a change of contact in spectra, against 0.20 for predicting no change, though it met the bar in devices and, over all the spectra, for a change of channel", "least_change_taken_as_resolved": "0.45 eV"}}, "failed": {"a barrier's change between two contacts, against spectra": "an error in a change of 0.23 eV, against a bar of 0.40 and 0.20 for predicting no change, though it beat that against devices"}}, "limits": "This is an ideal, clean and static contact to an undoped sheet, unlike a metal that is evaporated straight onto one. The free sheet's edges are moved rigidly, which leaves out the contact's screening of the gap and the mixing of their states. Barriers read from transistors can be far lower. Only pure Fe, Co and Ni have spin, and no charge density wave is looked for. The sheet can shift one thin slab's work function by up to about 0.3 eV.", "definitions": "The electron barrier is the sheet's conduction edge less the Fermi level, and the hole barrier the Fermi level less its valence edge. The spacing is between the two facing planes of atoms. The work of separation parts the two without letting either relax.", "free_sheet": {"structure": "2H", "lattice_A": [3.304, 3.304], "ionisation_energy_eV": 5.622, "electron_affinity_eV": 3.817}, "values": {"electron_barrier_eV": 0.916, "hole_barrier_eV": 0.889, "work_function_of_slab_underside_eV": 4.802, "vacuum_level_change_on_adding_sheet_eV": -0.064, "rigid_work_of_separation_J_per_m2": 0.294, "spacing_between_outer_planes_A": 3.463}, "cells": [{"contact_thickness": "2 layers", "contact_strains": [0.0332, -0.034], "area_A2": 198.49, "weight": 1, "values": {"electron_barrier_eV": 0.916, "hole_barrier_eV": 0.889, "work_function_of_slab_underside_eV": 4.802, "vacuum_level_change_on_adding_sheet_eV": -0.064, "rigid_work_of_separation_J_per_m2": 0.294, "spacing_between_outer_planes_A": 3.463}, "largest_force_eV_per_A": 0.016, "structure_from_learned_potential": {"cell_A": [[-11.563, 8.583, 0.0], [-11.563, -8.583, 0.0], [0.0, 0.0, 29.011]], "symbols": ["Mo", "Se", "Se", "Mo", "Se", "Se", "Mo", "Se", "Se", "Mo", "Se", "Se", "Mo", "Se", "Se", "Mo", "Se", "Se", "Mo", "Se", "Se", "Mo", "Se", "Se", "Mo", "Se", "Se", "Mo", "Se", "Se", "Mo", "Se", "Se", "Mo", "Se", "Se", "Mo", "Se", "Se", "Mo", "Se", "Se", "Mo", "Se", "Se", "Mo", "Se", "Se", "Mo", "Se", "Se", "Mo", "Se", "Se", "Mo", "Se", "Se", "Mo", "Se", "Se", "Mo", "Se", "Se", "Te", "Te", "Te", "Te", "Te", "Te", "Te", "Te", "Te", "Te", "Te", "Te", "Te", "Te", "Pd", "Pd", "Pd", "Pd", "Pd", "Pd", "Pd", "Pd", "Pd", "Pd", "Pd", "Pd", "Pd", "Pd", "Te", "Te", "Te", "Te", "Te", "Te", "Te", "Te", "Te", "Te", "Te", "Te", "Te", "Te", "Te", "Te", "Te", "Te", "Te", "Te", "Te", "Te", "Te", "Te", "Te", "Te", "Te", "Te", "Pd", "Pd", "Pd", "Pd", "Pd", "Pd", "Pd", "Pd", "Pd", "Pd", "Pd", "Pd", "Pd", "Pd", "Te", "Te", "Te", "Te", "Te", "Te", "Te", "Te", "Te", "Te", "Te", "Te", "Te", "Te"], "positions_A": [[-38.127, -3.716, 20.347], [-38.136, -1.786, 21.975], [-38.121, -1.837, 18.666], [-39.78, -0.855, 20.287], [-39.777, 1.071, 21.917], [-39.779, 1.034, 18.602], [-33.166, -6.563, 20.305], [-33.144, -4.658, 21.963], [-33.2, -4.655, 18.651], [-34.824, -3.707, 20.337], [-34.815, -1.782, 21.967], [-34.843, -1.823, 18.658], [-36.481, -0.852, 20.307], [-36.478, 1.081, 21.925], [-36.48, 1.029, 18.615], [-38.13, 2.01, 20.251], [-38.127, 3.922, 21.898], [-38.118, 3.917, 18.586], [-29.865, -6.57, 20.253], [-29.854, -4.662, 21.905], [-29.877, -4.661, 18.591], [-31.518, -3.706, 20.268], [-31.513, -1.801, 21.921], [-31.529, -1.8, 18.607], [-33.175, -0.848, 20.276], [-33.176, 1.066, 21.916], [-33.175, 1.047, 18.602], [-34.826, 2.012, 20.253], [-34.823, 3.92, 21.904], [-34.818, 3.922, 18.593], [-28.212, -3.709, 20.239], [-28.22, -1.818, 21.915], [-28.193, -1.785, 18.6], [-29.864, -0.852, 20.258], [-29.885, 1.043, 21.93], [-29.841, 1.065, 18.618], [-31.52, 2.007, 20.258], [-31.531, 3.909, 21.92], [-31.501, 3.918, 18.606], [-33.166, 4.874, 20.254], [-33.158, 6.768, 21.928], [-33.17, 6.799, 18.614], [-24.908, -3.706, 20.25], [-24.906, -1.818, 21.933], [-24.895, -1.774, 18.622], [-26.555, -0.849, 20.288], [-26.572, 1.038, 21.977], [-26.535, 1.079, 18.671], [-28.212, 2.006, 20.311], [-28.236, 3.91, 21.976], [-28.186, 3.911, 18.666], [-29.865, 4.865, 20.288], [-29.872, 6.778, 21.938], [-29.856, 6.767, 18.625], [-23.251, -0.843, 20.293], [-23.238, 1.047, 21.977], [-23.269, 1.086, 18.67], [-24.906, 2.015, 20.35], [-24.907, 3.922, 22.011], [-24.913, 3.917, 18.704], [-19.951, -0.848, 20.272], [-19.934, 1.057, 21.931], [-19.974, 1.066, 18.619], [-0.074, 0.203, 15.078], [-4.221, 0.837, 15.076], [-6.674, -2.229, 15.089], [-9.132, -5.3, 15.086], [-5.866, 4.544, 15.078], [-8.322, 1.465, 15.081], [-10.768, -1.604, 15.08], [-13.276, -4.672, 15.064], [-9.982, 5.126, 15.079], [-12.436, 2.077, 15.085], [-14.928, -0.965, 15.081], [-14.123, 5.733, 15.088], [-16.587, 2.69, 15.093], [-19.067, -0.378, 15.092], [-13.547, -6.982, 13.714], [-6.11, 2.23, 13.707], [-8.572, -0.844, 13.707], [-11.051, -3.913, 13.715], [-7.769, 5.906, 13.707], [-10.232, 2.831, 13.7], [-12.702, -0.23, 13.718], [-15.194, -3.285, 13.716], [-11.901, 6.497, 13.71], [-14.367, 3.437, 13.716], [-16.85, 0.387, 13.716], [-4.461, -1.466, 13.71], [-6.931, -4.528, 13.71], [-20.98, 0.986, 13.715], [-2.246, -0.697, 12.353], [-6.36, -0.071, 12.348], [-8.84, -3.144, 12.351], [-11.33, -6.211, 12.358], [-8.021, 3.608, 12.343], [-10.49, 0.529, 12.347], [-12.97, -2.532, 12.362], [-15.452, -5.586, 12.357], [-12.156, 4.201, 12.346], [-14.626, 1.137, 12.359], [-17.112, -1.912, 12.355], [-16.278, 4.818, 12.352], [-18.768, 1.757, 12.354], [-21.253, -1.307, 12.35], [0.0, 0.0, 9.743], [-4.13, 0.613, 9.743], [-6.607, -2.452, 9.743], [-9.085, -5.518, 9.743], [-5.781, 4.292, 9.743], [-8.259, 1.226, 9.743], [-10.737, -1.839, 9.743], [-13.215, -4.905, 9.743], [-9.911, 4.905, 9.743], [-12.389, 1.839, 9.743], [-14.866, -1.226, 9.743], [-14.041, 5.518, 9.743], [-16.518, 2.452, 9.743], [-18.996, -0.613, 9.743], [-13.49, -7.153, 8.384], [-6.057, 2.044, 8.384], [-8.534, -1.022, 8.384], [-11.012, -4.087, 8.384], [-7.708, 5.722, 8.384], [-10.186, 2.657, 8.384], [-12.664, -0.409, 8.384], [-15.142, -3.474, 8.384], [-11.838, 6.335, 8.384], [-14.316, 3.27, 8.384], [-16.794, 0.204, 8.384], [-4.405, -1.635, 8.384], [-6.883, -4.7, 8.384], [-20.923, 0.817, 8.384], [-2.202, -0.817, 7.0], [-6.332, -0.204, 7.0], [-8.81, -3.27, 7.0], [-11.288, -6.335, 7.0], [-7.984, 3.474, 7.0], [-10.462, 0.409, 7.0], [-12.939, -2.657, 7.0], [-15.417, -5.722, 7.0], [-12.113, 4.087, 7.0], [-14.591, 1.022, 7.0], [-17.069, -2.044, 7.0], [-16.243, 4.7, 7.0], [-18.721, 1.635, 7.0], [-21.198, -1.43, 7.0]]}, "structure_after_dft": {"cell_A": [[-11.563, 8.583, 0.0], [-11.563, -8.583, 0.0], [0.0, 0.0, 29.011]], "symbols": ["Mo", "Se", "Se", "Mo", "Se", "Se", "Mo", "Se", "Se", "Mo", "Se", "Se", "Mo", "Se", "Se", "Mo", "Se", "Se", "Mo", "Se", "Se", "Mo", "Se", "Se", "Mo", "Se", "Se", "Mo", "Se", "Se", "Mo", "Se", "Se", "Mo", "Se", "Se", "Mo", "Se", "Se", "Mo", "Se", "Se", "Mo", "Se", "Se", "Mo", "Se", "Se", "Mo", "Se", "Se", "Mo", "Se", "Se", "Mo", "Se", "Se", "Mo", "Se", "Se", "Mo", "Se", "Se", "Te", "Te", "Te", "Te", "Te", "Te", "Te", "Te", "Te", "Te", "Te", "Te", "Te", "Te", "Pd", "Pd", "Pd", "Pd", "Pd", "Pd", "Pd", "Pd", "Pd", "Pd", "Pd", "Pd", "Pd", "Pd", "Te", "Te", "Te", "Te", "Te", "Te", "Te", "Te", "Te", "Te", "Te", "Te", "Te", "Te", "Te", "Te", "Te", "Te", "Te", "Te", "Te", "Te", "Te", "Te", "Te", "Te", "Te", "Te", "Pd", "Pd", "Pd", "Pd", "Pd", "Pd", "Pd", "Pd", "Pd", "Pd", "Pd", "Pd", "Pd", "Pd", "Te", "Te", "Te", "Te", "Te", "Te", "Te", "Te", "Te", "Te", "Te", "Te", "Te", "Te"], "positions_A": [[-38.127, -3.717, 20.271], [-38.138, -1.784, 21.895], [-38.12, -1.839, 18.588], [-39.78, -0.854, 20.205], [-39.777, 1.073, 21.834], [-39.78, 1.035, 18.517], [-33.163, -6.561, 20.227], [-33.138, -4.654, 21.886], [-33.204, -4.651, 18.571], [-34.822, -3.704, 20.264], [-34.811, -1.774, 21.89], [-34.849, -1.824, 18.578], [-36.48, -0.849, 20.229], [-36.476, 1.087, 21.844], [-36.483, 1.026, 18.528], [-38.128, 2.012, 20.167], [-38.124, 3.926, 21.812], [-38.118, 3.916, 18.494], [-29.864, -6.568, 20.168], [-29.85, -4.659, 21.82], [-29.879, -4.659, 18.501], [-31.518, -3.704, 20.184], [-31.509, -1.795, 21.835], [-31.533, -1.8, 18.517], [-33.176, -0.846, 20.191], [-33.173, 1.072, 21.826], [-33.178, 1.047, 18.509], [-34.826, 2.014, 20.165], [-34.819, 3.924, 21.814], [-34.819, 3.923, 18.497], [-28.21, -3.708, 20.151], [-28.219, -1.816, 21.827], [-28.192, -1.785, 18.509], [-29.863, -0.85, 20.168], [-29.886, 1.044, 21.84], [-29.839, 1.065, 18.521], [-31.517, 2.009, 20.164], [-31.531, 3.91, 21.827], [-31.5, 3.921, 18.507], [-33.165, 4.876, 20.161], [-33.155, 6.768, 21.839], [-33.169, 6.805, 18.521], [-24.906, -3.705, 20.16], [-24.903, -1.819, 21.846], [-24.892, -1.772, 18.532], [-26.553, -0.848, 20.201], [-26.573, 1.035, 21.894], [-26.528, 1.081, 18.585], [-28.209, 2.005, 20.224], [-28.241, 3.907, 21.892], [-28.179, 3.91, 18.578], [-29.863, 4.865, 20.197], [-29.874, 6.777, 21.851], [-29.854, 6.769, 18.532], [-23.248, -0.84, 20.208], [-23.232, 1.046, 21.899], [-23.266, 1.093, 18.588], [-24.903, 2.015, 20.275], [-24.906, 3.923, 21.936], [-24.911, 3.918, 18.632], [-19.948, -0.846, 20.184], [-19.93, 1.057, 21.848], [-19.974, 1.072, 18.53], [-0.094, 0.208, 15.069], [-4.247, 0.842, 15.068], [-6.695, -2.223, 15.085], [-9.154, -5.295, 15.079], [-5.898, 4.549, 15.073], [-8.345, 1.469, 15.082], [-10.791, -1.597, 15.073], [-13.303, -4.664, 15.054], [-10.006, 5.131, 15.085], [-12.465, 2.081, 15.083], [-14.959, -0.961, 15.072], [-14.146, 5.734, 15.081], [-16.614, 2.694, 15.09], [-19.097, -0.373, 15.086], [-13.577, -6.972, 13.705], [-6.144, 2.24, 13.7], [-8.601, -0.831, 13.699], [-11.08, -3.9, 13.706], [-7.802, 5.915, 13.701], [-10.264, 2.842, 13.703], [-12.734, -0.218, 13.712], [-15.229, -3.274, 13.707], [-11.927, 6.505, 13.704], [-14.399, 3.447, 13.708], [-16.883, 0.398, 13.706], [-4.49, -1.456, 13.7], [-6.959, -4.516, 13.699], [-21.007, 0.997, 13.702], [-2.278, -0.683, 12.361], [-6.395, -0.054, 12.354], [-8.871, -3.123, 12.357], [-11.363, -6.192, 12.364], [-8.062, 3.625, 12.351], [-10.524, 0.551, 12.358], [-13.007, -2.51, 12.37], [-15.493, -5.569, 12.364], [-12.189, 4.215, 12.357], [-14.666, 1.157, 12.366], [-17.157, -1.891, 12.361], [-16.312, 4.835, 12.357], [-18.803, 1.779, 12.356], [-21.288, -1.291, 12.354], [0.0, 0.0, 9.869], [-4.13, 0.613, 9.869], [-6.607, -2.452, 9.869], [-9.085, -5.518, 9.869], [-5.781, 4.292, 9.869], [-8.259, 1.226, 9.869], [-10.737, -1.839, 9.869], [-13.215, -4.905, 9.869], [-9.911, 4.905, 9.869], [-12.389, 1.839, 9.869], [-14.866, -1.226, 9.869], [-14.041, 5.518, 9.869], [-16.518, 2.452, 9.869], [-18.996, -0.613, 9.869], [-13.49, -7.153, 8.521], [-6.057, 2.044, 8.521], [-8.534, -1.022, 8.521], [-11.012, -4.087, 8.521], [-7.708, 5.722, 8.521], [-10.186, 2.657, 8.521], [-12.664, -0.409, 8.521], [-15.142, -3.474, 8.521], [-11.838, 6.335, 8.521], [-14.316, 3.27, 8.521], [-16.794, 0.204, 8.521], [-4.405, -1.635, 8.521], [-6.883, -4.7, 8.521], [-20.923, 0.817, 8.521], [-2.202, -0.817, 7.139], [-6.332, -0.204, 7.139], [-8.81, -3.27, 7.139], [-11.288, -6.335, 7.139], [-7.984, 3.474, 7.139], [-10.462, 0.409, 7.139], [-12.939, -2.657, 7.139], [-15.417, -5.722, 7.139], [-12.113, 4.087, 7.139], [-14.591, 1.022, 7.139], [-17.069, -2.044, 7.139], [-16.243, 4.7, 7.139], [-18.721, 1.635, 7.139], [-21.198, -1.43, 7.139]]}}], "run_times": ["starting structure from the learned potential PET-MAD (147 atoms): 50 s on 16 vCPUs (AMD EPYC).", "r²SCAN+rVV10 relaxation in our DFT code (147 atoms): 1,931 s on 60 vCPUs (AMD EPYC).", "r²SCAN+rVV10 single point in our DFT code (147 atoms): 304 s on 60 vCPUs (AMD EPYC).", "r²SCAN+rVV10 single points on the whole and its two parts in our DFT code (147 atoms): 437 s on 60 vCPUs (AMD EPYC)."]}